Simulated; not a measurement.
{"formula": "LaRu4Ge6", "space_group": "I-42m", "property": "relaxed structure and formation energy", "method": {"name": "r²SCAN", "program": "dft", "known_error": "On alloys and other crystals with few anions or none in our tests, it missed measured formation enthalpies by 0.05 eV per atom and volumes by 1.5% on average. Its competing phases and elements may have used any of our builds. Put on one zero, their energies agreed within 0.13 meV per atom in nine of ten, but about one magnetic run in fifty ended in another state."}, "notes": ["A learned potential took the relaxation's first steps, and DFT finished it. No distortion of lower symmetry was looked for, except any that an order of spins or orbitals brings, so the crystal may be unstable against one.", "The hull is built from a list of measured and predicted phases of these elements, in the same method. Most of those were relaxed by a learned potential and then loosely by DFT, which in a few left the potential's cell as it was.", "In our tests the cohesive energies of 22 transition metals missed by 0.4 eV per atom on average, and a compound carries its elements' errors in proportion.", "The states at the Fermi level are averaged over about 0.1 eV.", "A label such as Ge1 counts that element's sites, in the structure's order.", "The formation energy is relative to double hcp La, hcp Ru and diamond Ge.", "Our list of phases has no other structure of this formula, so none was compared."], "values": {"formation_energy_eV_per_atom": -0.442, "energy_above_hull_meV_per_atom": 57, "cohesive_energy_eV_per_atom": 5.2, "band_gap_eV": 0.0, "states_at_fermi_level_per_eV_per_atom": 0.47, "unenhanced_sommerfeld_coefficient_mJ_per_K2_per_mol_of_atoms": 1.11, "density_g_per_cm3": 8.32, "volume_Å3_per_atom": 17.76, "magnetic_order": "none", "dimensions_of_bonding": 3, "is_polar": false, "nearest_neighbours_Å": {"Ru–Ge": 2.39, "La–Ru": 3.16}, "neighbours": {"La": "4 Ru at 3.16 Å and 12 Ge (4 at 3.23, 4 at 3.28 and 4 at 3.45 Å)", "Ru": "6 Ge at 2.39 to 2.58 Å, 3 Ru (2 at 2.74 and 1 at 3.16 Å) and 1 La at 3.16 Å", "Ge1": "4 Ru at 2.56 Å, 4 Ge at 2.99 Å and 2 La at 3.28 Å", "Ge2": "4 Ru (1 at 2.39, 2 at 2.52 and 1 at 2.58 Å), 3 Ge (2 at 2.99 and 1 at 3.38 Å) and 2 La at 3.23 and 3.45 Å"}, "lowest_mixture_of_other_formulas": [{"formula": "Ru2Ge3", "space_group": "Pbcn", "share_of_atoms": 0.545, "formation_energy_eV_per_atom": -0.326, "structure_is_from": "the Materials Project"}, {"formula": "LaRu2Ge2", "space_group": "I4/mmm", "share_of_atoms": 0.273, "formation_energy_eV_per_atom": -0.738, "structure_is_from": "the Materials Project"}, {"formula": "LaRuGe3", "space_group": "I4mm", "share_of_atoms": 0.182, "formation_energy_eV_per_atom": -0.658, "structure_is_from": "the Materials Project"}], "energy_above_that_mixture_meV_per_atom": 57}, "structure": {"cell": {"a": 6.555, "c": 9.091}, "sites": [["La", "2a", 0, 0, 0], ["Ru", "8i", 0.1703, 0.1703, 0.4129], ["Ge", "4c", 0, 0.5, 0], ["Ge", "8i", 0.1823, 0.1823, 0.6967]], "relaxed_in": "r²SCAN", "before_relaxation": {"source": "a calculated one from the Open Quantum Materials Database", "space_group": "I-42m", "cell": {"a": 6.596, "c": 9.183}, "sites": [["La", "2a", 0, 0, 0], ["Ru", "8i", 0.172, 0.172, 0.4141], ["Ge", "4c", 0, 0.5, 0], ["Ge", "8i", 0.1809, 0.1809, 0.6982]]}}, "notes_on_the_results": {"notes": ["The relaxed crystal is itself among the listed phases, one built by analogy with a form of LaRu₄Sn₆.", "No lower state came from starting with parallel or opposed spins."]}, "run_times": {"relaxation_and_ground_state": ["The learned potential PET-MAD, first guess at the structure, which DFT may not use (11 atoms): 10 s on 4 vCPUs (Intel Xeon).", "r²SCAN single point, 7 runs (11 atoms): from 14 s (192 k-points, light settings) to 33 s (192 k-points, spin-polarised, light settings) on 4 vCPUs, summing to 2.9 min.", "r²SCAN single point, 4 runs (spin-polarised, light settings): from 12 s to 19 s (both of those: 22 atoms, 96 k-points) on 16 vCPUs, summing to 60 s.", "r²SCAN relaxation (11 atoms, 192 k-points, 6 steps): 13 s on 16 vCPUs (AMD EPYC).", "r²SCAN single point with band energies (11 atoms, 6×6×6 k-mesh, bands at 106 k-points): 20 s on 16 vCPUs (AMD EPYC).", "Together these used 37 vCPU-minutes."]}}